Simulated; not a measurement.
{"formula": "Y2SiBr2", "space_group": "P-3m1", "property": "refractive index and optical absorption", "method": {"name": "r²SCAN+rVV10 by independent particles, moved to HSE06's gap, without excitons, local fields, phonons or spin–orbit coupling", "program": "dft", "known_error": "In our tests on 54 crystals with direct gaps over 1.2 eV, it missed the refractive index measured below the gap by 3% on average, while Abbe numbers were about a quarter too high, and absorption near the edge was often only half the measured."}, "notes": ["Local fields would lower the index and the absorption most for light polarised perpendicular to its layers. In our tests on four layered semiconductors, that index less the one within the layers was 0.2 to 0.6 too high, so a large birefringence may be half the real one, and a small one many times too small or of the wrong sign."], "caution": "The crystal's structure or ground state is in some doubt; see the notes after the results.", "structure": {"cell": {"a": 4.103, "c": 9.821}, "sites": [["Y", "2d", "1/3", "2/3", 0.162], ["Si", "1a", 0, 0, 0], ["Br", "2d", "1/3", "2/3", 0.6593]], "relaxed_in": "r²SCAN+rVV10", "starting_structure": "a calculated one from the Alexandria database"}, "values": {"refractive_index_at_long_wavelengths": 3.5, "electronic_permittivity": 12.2, "refractive_index_at_589_nm": 1.97, "refractive_index_at_589_nm_by_polarisation": {"across c": 1.64, "along c": 3.13}, "birefringence_at_long_wavelengths": 1.169, "birefringence_at_589_nm": 1.496, "abbe_number": null, "onset_of_direct_absorption_at_1_per_μm_eV": 0.83, "onset_above_band_gap_eV": 0.48, "onset_of_direct_absorption_at_10_per_μm_eV": 0.89, "direct_absorption_at_589_nm_per_μm": 33, "efficiency_of_an_ideal_solar_cell_0.5_μm_thick_by_direct_absorption_percent": 5.6}, "ground_state": {"method": "r²SCAN+rVV10", "program": "dft", "energy_above_hull_meV_per_atom": 0, "magnetic_order": "none"}, "notes_on_the_results": {"notes": ["Every transition is moved up by 0.26 eV, which makes the least direct gap 0.83 eV, as in HSE06. The band gap in HSE06 is 0.35 eV, and without phonons nothing is absorbed between the two.", "The transition across r²SCAN+rVV10's least direct gap, at M, is allowed: its Kane energy 2|p|²/m is 1.48 eV, as a mean over polarisations (2.2 across c and 0.00 along c).", "Some polarisation reaches 1 per μm at 0.83 eV, and at 1.49 eV all of them do, a spread of 0.66 eV. By axis, it is first reached at 0.83 eV across c and 1.49 eV along c.", "Up to 8 eV, the mean ε₂, smoothed by 0.1 eV, has peaks of 15 at 1.0 eV, 4.9 at 3.3 eV, 6.3 at 4.7 eV and 7.5 at 7.2 eV.", "Light of 589 nm lies above the direct gap, so the index there is the real part of a complex one, which we haven't tested and which can change fast with the wavelength. The mean index doesn't rise from 656 nm to 486, where it is 2.59 and 2.09, so it has no Abbe number.", "Sunlight (AM1.5G) offers 67.6 mA/cm² above the band gap of 0.35 eV, of which a film 500 nm thick on a mirror, with no reflection at its front, absorbs 52.8 by direct transitions. With only the radiative loss of a perfect absorber with that gap, a film's efficiency would be 5.6%.", "The onsets share the error of HSE06's gap. In our tests on 27 semiconductors to which it gave under 1 eV, HSE06 missed the measured gap by 0.2 eV on average.", "The remaining notes are on the crystal's structure and ground state.", "In r²SCAN+rVV10, a gap as narrow as this crystal's is often half the real one, or less."]}, "run_times": {"this_property": ["HSE06 single point with band energies, 2 runs (5 atoms, 144 k-points): 11 s (bands at 6 k-points) and 17 s (bands at 2 k-points) on 16 vCPUs.", "r²SCAN+rVV10 single point with independent-particle optics (5 atoms, 243 k-points, 56 bands, k·p interpolation between the k-points): 27 s on 4 vCPUs (Intel Xeon).", "r²SCAN+rVV10 single point with independent-particle optics (5 atoms, 243 k-points, 1 k-point for the optics, 19 empty bands): 17 s on 4 vCPUs (AMD EPYC).", "Together these used 10 vCPU-minutes."]}}